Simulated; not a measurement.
{"series": "Cr in place of Ga at the dislocations of GaAs", "what_changes": "the dislocation", "about": "These values are gathered from the members' own records, and the series may have further members that aren't given here. A pair of members is compared in the methods that have both. The methods disagree on it if two put it in opposite orders, each by more than any stated margin, and it's otherwise too close to tell if one is within that margin. Signs are counted likewise. A percentage is null where the mean size is within the margin. Agreement between methods doesn't show that they're right.", "quantities": [{"quantity": "the binding energy at the best place found, with the Fermi level at mid-gap unless a note says otherwise, in eV (positive for attraction)", "methods_and_checks": ["Plane-wave PAW DFT, on periodic arrays of dislocations 1 to 4 nm apart. r²SCAN relaxed the structures, and the other methods are single points. This kind of calculation missed its small check against measurements. In Si, r²SCAN binds neutral O 44% and neutral B 90% more strongly than measured, and neutral Au 53% more weakly, though measurements average over sites. A weaker check of sites, mostly against images of nitride alloys, passed with 9 of 10: in eight cases in GaN, AlN and diamond (four from one experiment) r²SCAN puts the solute on the observed side of the core, as its size alone would, and in GaN it picks the dislocation that gathers more Al, but not the one that gathers more Mg. Binding energies in other hosts, and the charge levels, are unchecked."], "members": [{"member": "30° Shockley partial (As core)", "note": "Its charge is −1 at the core and −1 in the perfect crystal. Its record lists doubts.", "r²SCAN": 1.09, "HSE06": 1.14, "dielectric-dependent r²SCAN hybrid": 1.13}, {"member": "30° Shockley partial (Ga core)", "note": "Its charge is −1 at the core and −1 in the perfect crystal. Its record lists doubts.", "r²SCAN": 0.49, "HSE06": 0.53, "dielectric-dependent r²SCAN hybrid": 0.51}, {"member": "90° Shockley partial (As core; double period)", "note": "Its charge is −1 at the core and −1 in the perfect crystal. Its record lists doubts.", "r²SCAN": 1.25, "HSE06": 1.31, "dielectric-dependent r²SCAN hybrid": 1.29}, {"member": "90° Shockley partial (Ga core; double period)", "note": "Its charge is +1 at the core and −1 in the perfect crystal. Its record lists doubts."}, {"member": "Frank partial of vacancy type (As core)", "note": "Its charge is +1 at the core and −1 in the perfect crystal. Its Fermi level is 58% of the way up the gap. Its record lists doubts.", "r²SCAN": 1.51, "HSE06": 1.55, "dielectric-dependent r²SCAN hybrid": 1.46}, {"member": "Frank partial of vacancy type (Ga core)", "note": "Its charge is −1 at the core and −1 in the perfect crystal. Its record lists doubts.", "r²SCAN": 0.94, "HSE06": 0.87, "dielectric-dependent r²SCAN hybrid": 0.92}, {"member": "Lomer edge dislocation (As core)", "note": "Its charge is −1 at the core and −1 in the perfect crystal. Its Fermi level is 47% of the way up the gap. In r²SCAN the clean cell would itself take up charge at that Fermi level, so the neutral line isn't the true reference there. Its record lists other doubts.", "r²SCAN": 1.18, "HSE06": 1.26, "dielectric-dependent r²SCAN hybrid": 1.27}, {"member": "perfect screw dislocation (glide set)", "note": "Its charge is −1 at the core and −1 in the perfect crystal.", "r²SCAN": 1.08, "HSE06": 1.15, "dielectric-dependent r²SCAN hybrid": 1.12}, {"member": "perfect 60° dislocation (As core)", "note": "Its charge is 0 at the core and −1 in the perfect crystal.", "r²SCAN": 1.08, "HSE06": 0.9, "dielectric-dependent r²SCAN hybrid": 0.98}, {"member": "perfect 60° dislocation (Ga core)", "note": "Its charge is −1 at the core and −1 in the perfect crystal. Its record lists doubts.", "r²SCAN": 0.87, "HSE06": 0.89, "dielectric-dependent r²SCAN hybrid": 0.87}]}]}